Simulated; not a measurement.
{"formula": "Ba2YbBiO6", "space_group": "R-3", "property": "effective masses", "method": {"name": "r²SCAN without spin–orbit coupling or phonons, as the bare bands' conductivity masses, averaged over each edge's carriers at 300 K", "program": "The DFT code and BoltzTraP2 26.3.1"}, "notes": ["A carrier's mass is the harmonic mean over directions.", "The distance to the next band is the least at one k-point, among the states within 0.1 eV of the edge.", "The masses are averaged over magnetic domains.", "Spin–orbit coupling on its heavy atoms can change the masses markedly.", "The moments are held in their order, which a real crystal may have lost at 300 K. Another order, even of nearly the same energy, can halve or double a heavy mass.", "The remaining notes are on the crystal's structure and ground state.", "r²SCAN binds trivalent Yb too weakly, by about 0.6 eV for each Yb atom beyond its usual error, and divalent YbCl₂ by 0.4, in our tests against measurement. It also puts Yb's filled 4f levels too high, which narrows the gap of a compound of divalent Yb or closes it.", "The ground state leaves out spin–orbit coupling, which may narrow or close its gap.", "Beside the open 4f shell of trivalent Ce, Eu or Yb, the gap in r²SCAN usually opens at the 4f levels, and was 4 to 8 times too narrow in our tests on five oxides.", "r²SCAN can choose the wrong magnetic order, or give one to a crystal that really has none."], "caution": "Some of these results are doubtful; see the notes after them.", "structure": {"cell": {"a": 6.056, "c": 14.709}, "sites": [["Ba", "6c", 0, 0, 0.2504], ["Yb", "3a", 0, 0, 0], ["Bi", "3b", 0, 0, 0.5], ["O", "18f", 0.0079, 0.4654, 0.2486]], "relaxed_in": "r²SCAN", "starting_structure": "a calculated one from the Materials Project"}, "values": {"electron_mass_mₑ": 10, "electron_masses_by_direction_mₑ": {"in the ab plane": 13, "along c": 7.2}, "electron_density_of_states_mass_mₑ": 7.6, "effective_density_of_conduction_states_at_300_K_per_cm3": 5.2e+20, "distance_to_the_next_conduction_band_of_its_spin_eV": 1.13, "hole_mass_mₑ": 3.2, "hole_masses_by_direction_mₑ": {"in the ab plane": 3.0, "along c": 3.8}, "hole_density_of_states_mass_mₑ": 4.5, "effective_density_of_valence_states_at_300_K_per_cm3": 2.4e+20, "distance_to_the_next_valence_band_of_its_spin_eV": 0.04}, "ground_state": {"method": "r²SCAN", "program": "dft", "energy_above_hull_meV_per_atom": 0, "magnetic_order": "antiferromagnetic"}, "notes_on_the_results": {"notes": ["The magnetic cell is twice as large as the crystal's primitive cell. That folds the bands, so the next band can be the same one, brought from another wavevector.", "The remaining notes are on the crystal's structure and ground state.", "A further run with spin–orbit coupling ended with markedly other moments than the ground state's, which may or may not be the coupling's doing."], "on_the_method": {"known_error": "We have no test on magnets or on bands as narrow as its electrons' and holes', whose masses depend strongly on the functional, and whose real carriers often hop as small polarons."}}, "run_times": {"this_property": ["r²SCAN single point with band energies, with its SCF unconverged, 5 runs (20 atoms, 256 k-points, spin-polarised): from 7.0 min (bands at 91 k-points) to 9.5 min (bands at 320 k-points) on 16 vCPUs (AMD EPYC), summing to 42 min.", "r²SCAN single point with band energies, 5 runs (20 atoms, 256 k-points, spin-polarised): from 6.9 min (bands at 284 k-points) to 8.3 min (bands at 320 k-points) on 32 vCPUs (AMD EPYC), summing to 38 min.", "BoltzTraP2, band interpolation and Boltzmann transport (20 atoms, 10 bands, 575 irreducible k-points): 10 s on 4 vCPUs (AMD EPYC).", "Together these used 32 vCPU-hours."]}}